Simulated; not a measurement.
{"series": "Core levels after adsorption of HfCl4 on H-ended (100) faces", "what_changes": "the semiconductor", "about": "These values are gathered from the members' own records, and the series may have further members that aren't given here. A pair of members is compared in the methods that have both. The methods disagree on it if two put it in opposite orders, each by more than any stated margin, and it's otherwise too close to tell if one is within that margin. Signs are counted likewise. A percentage is null where the mean size is within the margin. Agreement between methods doesn't show that they're right.", "quantities": [{"quantity": "Hf 4f7/2 binding energy from the clean face's vacuum level, in eV", "methods_and_checks": ["Plane-wave PAW DFT in VASP 6.6.1, as the difference of total energies with and without a core hole, corrected on a surface for the hole's periodic images. Each functional takes the same structure, which r²SCAN+rVV10 in our DFT code relaxed, mostly from a learned potential's proposal. Each element's binding energies are tied to one measured line, so the functionals' agreement on their size shows little, and it's their changes between members that test them. The runs have a frozen core, and on our test molecules r²SCAN's 2p shifts of Al, Si, P and S were on average 6 to 7% larger than all-electron PySCF's, by up to 0.6 eV, and some metals' were off by as large a share or more. A small shift whose initial- and final-state parts nearly cancel can be off by a larger one. A member with unlike atoms of an element gives the sort that its note names. Unless the quantity names an element, that atom can be of another element from one member to the next, as the one that binds comes first. Outside metals each face has its own zero, its vacuum level, so a change of binding energy between faces includes that of their potentials, and spectra wouldn't show it as it stands. Members can differ in their site and coverage, and their own records have the known errors."], "members": [{"member": "Si(100)-(2×1), with one H on each dimer atom", "note": "4f7/2 of Hf in HfCl4, bonded to 4 Cl and H; its own record has a doubt; its sort is unchecked against measurements. Its energy was slow to settle, probably as electrons drifted into a level that the hole pulls down, so every functional's value may include some or all of that transfer.", "r²SCAN": 22.47, "HSE06": 22.47, "PBEsol": 22.04}, {"member": "Si₀.₅Ge₀.₅(100)-(2×1), with one H on each dimer atom", "note": "4f7/2 of Hf in HfCl4, bonded to 4 Cl and H; its own record has a doubt; its sort is unchecked against measurements. Its energy was slow to settle, probably as electrons drifted into a level that the hole pulls down, so every functional's value may include some or all of that transfer.", "HSE06": 22.35, "PBEsol": 21.91}, {"member": "Ge(100)-(2×1), with one H on each dimer atom", "note": "4f7/2 of Hf in HfCl4, bonded to 4 Cl and H; its own record has a doubt; its sort is unchecked against measurements. Its energy was slow to settle, probably as electrons drifted into a level that the hole pulls down, so every functional's value may include some or all of that transfer.", "r²SCAN": 22.27, "HSE06": 22.3, "PBEsol": 21.84}]}, {"quantity": "shift from free HfCl4's Hf bonded to 4 Cl, in eV", "methods_and_checks": ["Plane-wave PAW DFT in VASP 6.6.1, as the difference of total energies with and without a core hole, corrected on a surface for the hole's periodic images. Each functional takes the same structure, which r²SCAN+rVV10 in our DFT code relaxed, mostly from a learned potential's proposal. Each element's binding energies are tied to one measured line, so the functionals' agreement on their size shows little, and it's their changes between members that test them. The runs have a frozen core, and on our test molecules r²SCAN's 2p shifts of Al, Si, P and S were on average 6 to 7% larger than all-electron PySCF's, by up to 0.6 eV, and some metals' were off by as large a share or more. A small shift whose initial- and final-state parts nearly cancel can be off by a larger one. A member with unlike atoms of an element gives the sort that its note names. Unless the quantity names an element, that atom can be of another element from one member to the next, as the one that binds comes first. Outside metals each face has its own zero, its vacuum level, so a change of binding energy between faces includes that of their potentials, and spectra wouldn't show it as it stands. Members can differ in their site and coverage, and their own records have the known errors."], "members": [{"member": "Si(100)-(2×1), with one H on each dimer atom", "note": "4f7/2 of Hf in HfCl4, bonded to 4 Cl and H; counted from free HfCl4's Hf bonded to 4 Cl; its own record has a doubt; its sort is unchecked against measurements. Its energy was slow to settle, probably as electrons drifted into a level that the hole pulls down, so every functional's value may include some or all of that transfer.", "r²SCAN": -1.8, "HSE06": -1.79, "PBEsol": -1.85}, {"member": "Si₀.₅Ge₀.₅(100)-(2×1), with one H on each dimer atom", "note": "4f7/2 of Hf in HfCl4, bonded to 4 Cl and H; counted from free HfCl4's Hf bonded to 4 Cl; its own record has a doubt; its sort is unchecked against measurements. Its energy was slow to settle, probably as electrons drifted into a level that the hole pulls down, so every functional's value may include some or all of that transfer.", "HSE06": -1.92, "PBEsol": -1.98}, {"member": "Ge(100)-(2×1), with one H on each dimer atom", "note": "4f7/2 of Hf in HfCl4, bonded to 4 Cl and H; counted from free HfCl4's Hf bonded to 4 Cl; its own record has a doubt; its sort is unchecked against measurements. Its energy was slow to settle, probably as electrons drifted into a level that the hole pulls down, so every functional's value may include some or all of that transfer.", "r²SCAN": -2.0, "HSE06": -1.97, "PBEsol": -2.04}]}, {"quantity": "Cl 2p3/2 binding energy from the clean face's vacuum level, in eV", "methods_and_checks": ["Plane-wave PAW DFT in VASP 6.6.1, as the difference of total energies with and without a core hole, corrected on a surface for the hole's periodic images. Each functional takes the same structure, which r²SCAN+rVV10 in our DFT code relaxed, mostly from a learned potential's proposal. Each element's binding energies are tied to one measured line, so the functionals' agreement on their size shows little, and it's their changes between members that test them. The runs have a frozen core, and on our test molecules r²SCAN's 2p shifts of Al, Si, P and S were on average 6 to 7% larger than all-electron PySCF's, by up to 0.6 eV, and some metals' were off by as large a share or more. A small shift whose initial- and final-state parts nearly cancel can be off by a larger one. A member with unlike atoms of an element gives the sort that its note names. Unless the quantity names an element, that atom can be of another element from one member to the next, as the one that binds comes first. Outside metals each face has its own zero, its vacuum level, so a change of binding energy between faces includes that of their potentials, and spectra wouldn't show it as it stands. Members can differ in their site and coverage, and their own records have the known errors."], "members": [{"member": "Si(100)-(2×1), with one H on each dimer atom", "note": "2p3/2 of Cl in HfCl4, bonded to Hf; its sort is unchecked against measurements", "r²SCAN": 204.37, "HSE06": 204.39, "PBEsol": 204.34}, {"member": "Si₀.₅Ge₀.₅(100)-(2×1), with one H on each dimer atom", "note": "2p3/2 of Cl in HfCl4, bonded to Hf; its sort is unchecked against measurements", "r²SCAN": 204.3, "HSE06": 204.32, "PBEsol": 204.28}, {"member": "Ge(100)-(2×1), with one H on each dimer atom", "note": "2p3/2 of Cl in HfCl4, bonded to Hf; its sort is unchecked against measurements", "r²SCAN": 204.27, "HSE06": 204.29, "PBEsol": 204.25}], "agreement": {"margin": 0.1, "all methods": {"on_each_member's_sign": {"agree": 3, "disagree": 0}, "on_each_pair's_order": {"agree": 0, "disagree": 0, "too_close_to_tell": 3}}, "HSE06 against r²SCAN": {"on_each_member's_sign": {"agree": 3, "disagree": 0}, "on_each_pair's_order": {"agree": 0, "disagree": 0, "too_close_to_tell": 3}, "mean_difference": 0.02, "mean_absolute_difference_as_percent_of_the_mean_size": 0.0, "mean_absolute_difference_in_changes_between_members_as_percent_of_their_mean_size": null}, "PBEsol against r²SCAN": {"on_each_member's_sign": {"agree": 3, "disagree": 0}, "on_each_pair's_order": {"agree": 0, "disagree": 0, "too_close_to_tell": 3}, "mean_difference": -0.0233, "mean_absolute_difference_as_percent_of_the_mean_size": 0.0, "mean_absolute_difference_in_changes_between_members_as_percent_of_their_mean_size": null}}}, {"quantity": "shift from free HfCl4's Cl bonded to Hf, in eV", "methods_and_checks": ["Plane-wave PAW DFT in VASP 6.6.1, as the difference of total energies with and without a core hole, corrected on a surface for the hole's periodic images. Each functional takes the same structure, which r²SCAN+rVV10 in our DFT code relaxed, mostly from a learned potential's proposal. Each element's binding energies are tied to one measured line, so the functionals' agreement on their size shows little, and it's their changes between members that test them. The runs have a frozen core, and on our test molecules r²SCAN's 2p shifts of Al, Si, P and S were on average 6 to 7% larger than all-electron PySCF's, by up to 0.6 eV, and some metals' were off by as large a share or more. A small shift whose initial- and final-state parts nearly cancel can be off by a larger one. A member with unlike atoms of an element gives the sort that its note names. Unless the quantity names an element, that atom can be of another element from one member to the next, as the one that binds comes first. Outside metals each face has its own zero, its vacuum level, so a change of binding energy between faces includes that of their potentials, and spectra wouldn't show it as it stands. Members can differ in their site and coverage, and their own records have the known errors."], "members": [{"member": "Si(100)-(2×1), with one H on each dimer atom", "note": "2p3/2 of Cl in HfCl4, bonded to Hf; counted from free HfCl4's Cl bonded to Hf; its sort is unchecked against measurements", "r²SCAN": -1.76, "HSE06": -1.76, "PBEsol": -1.79}, {"member": "Si₀.₅Ge₀.₅(100)-(2×1), with one H on each dimer atom", "note": "2p3/2 of Cl in HfCl4, bonded to Hf; counted from free HfCl4's Cl bonded to Hf; its sort is unchecked against measurements", "r²SCAN": -1.83, "HSE06": -1.83, "PBEsol": -1.86}, {"member": "Ge(100)-(2×1), with one H on each dimer atom", "note": "2p3/2 of Cl in HfCl4, bonded to Hf; counted from free HfCl4's Cl bonded to Hf; its sort is unchecked against measurements", "r²SCAN": -1.86, "HSE06": -1.86, "PBEsol": -1.89}], "agreement": {"margin": 0.1, "all methods": {"on_each_member's_sign": {"agree": 3, "disagree": 0}, "on_each_pair's_order": {"agree": 0, "disagree": 0, "too_close_to_tell": 3}}, "HSE06 against r²SCAN": {"on_each_member's_sign": {"agree": 3, "disagree": 0}, "on_each_pair's_order": {"agree": 0, "disagree": 0, "too_close_to_tell": 3}, "mean_difference": 0.0, "mean_absolute_difference_as_percent_of_the_mean_size": 0.0, "mean_absolute_difference_in_changes_between_members_as_percent_of_their_mean_size": null}, "PBEsol against r²SCAN": {"on_each_member's_sign": {"agree": 3, "disagree": 0}, "on_each_pair's_order": {"agree": 0, "disagree": 0, "too_close_to_tell": 3}, "mean_difference": -0.03, "mean_absolute_difference_as_percent_of_the_mean_size": 1.7, "mean_absolute_difference_in_changes_between_members_as_percent_of_their_mean_size": null}}}]}